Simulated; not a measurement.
{"formula": "CsCdBrCl2", "space_group": "P4/mmm", "property": "effective masses", "method": {"name": "r²SCAN+rVV10 without spin–orbit coupling or phonons, as the bare bands' conductivity masses, averaged over each edge's carriers at 300 K", "program": "The DFT code and BoltzTraP2 26.3.1", "known_error": "In our tests against HSE06 with spin–orbit coupling, r²SCAN's mean masses were 8% off for the electrons of 12 semiconductors and 13% off for the holes of nine, which were mostly too light."}, "notes": ["A carrier's mass is the harmonic mean over directions.", "The distance to the next band is the least at one k-point, among the states within 0.1 eV of the edge.", "The remaining notes are on the crystal's structure and ground state.", "The gap of a halide in r²SCAN+rVV10 is typically 25 to 35% too narrow, by our tests."], "structure": {"cell": {"a": 5.237, "c": 5.468}, "sites": [["Cs", "1a", 0, 0, 0], ["Cd", "1d", 0.5, 0.5, 0.5], ["Br", "1c", 0.5, 0.5, 0], ["Cl", "2e", 0, 0.5, 0.5]], "relaxed_in": "r²SCAN+rVV10", "starting_structure": "a calculated one from the Alexandria database"}, "values": {"electron_mass_mₑ": 0.25, "electron_masses_by_direction_mₑ": {"in the ab plane": 0.27, "along c": 0.23}, "electron_density_of_states_mass_mₑ": 0.25, "effective_density_of_conduction_states_at_300_K_per_cm3": 3.1e+18, "conduction_bottom_at": "Γ", "distance_to_the_next_conduction_band_eV": 4.04, "hole_mass_mₑ": 0.76, "hole_masses_by_direction_mₑ": {"in the ab plane": 1.4, "along c": 0.39}, "hole_density_of_states_mass_mₑ": 1.2, "effective_density_of_valence_states_at_300_K_per_cm3": 3.2e+19, "valence_top_at": "A", "distance_to_the_next_valence_band_eV": 0.13}, "ground_state": {"method": "r²SCAN+rVV10", "program": "dft", "energy_above_hull_meV_per_atom": 12, "magnetic_order": "none"}, "run_times": {"this_property": ["r²SCAN+rVV10 single point with band energies, 3 runs (5 atoms, 54 k-points): from 8 s (bands at 45 k-points) to 19 s (bands at 182 k-points) on 4 vCPUs (Intel Xeon), summing to 35 s.", "r²SCAN+rVV10 single point with band energies, 3 runs (5 atoms, 54 k-points): from 6 s (bands at 252 k-points) to 6 s (bands at 320 k-points) on 16 vCPUs (Intel Xeon), summing to 18 s.", "BoltzTraP2, band interpolation and Boltzmann transport (5 atoms, 6 bands, 559 irreducible k-points): 22 s on 4 vCPUs (AMD EPYC).", "Together these used 8.6 vCPU-minutes."]}}